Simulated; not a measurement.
{"formula": "Sc2Zr2Zn", "space_group": "I4/mmm", "property": "magnetic ground state among collinear orders", "method": {"name": "r²SCAN", "program": "dft", "known_error": "On metals with no moment on V to Ni or in an f shell in our tests, it told rightly whether a magnet has a net moment or is an antiferromagnet in 4 of 7, gave moments to 7 of 18 that have no magnetic order, and made weak magnets' moments several times too large. Its competing phases and elements may have used any of our builds. Put on one zero, their energies agreed within 0.13 meV per atom in nine of ten, but about one magnetic run in fifty ended in another state."}, "structure": {"cell": {"a": 3.206, "c": 21.007}, "sites": [["Sc", "4e", 0, 0, 0.4135], ["Zr", "4e", 0, 0, 0.196], ["Zn", "2a", 0, 0, 0]], "relaxed_in": "r²SCAN", "starting_structure": "a calculated one from the Alexandria database"}, "values": {"magnetic_order": "none", "kind_of_order_is_decided_in_this_method": true, "net_moment_μB_per_formula_unit": 0.0}, "ground_state": {"method": "r²SCAN", "program": "dft", "energy_above_hull_meV_per_atom": 50}, "notes_on_the_results": {"notes": ["No lower state came from starting with parallel or opposed spins. The first, coarse run had moments, which died in the relaxation."]}}